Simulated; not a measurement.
{"formula": "Mn5V2O8(OH)4", "space_group": "C2/m", "property": "refractive index and optical absorption", "method": {"name": "r²SCAN+U by independent particles, moved to HSE06's gap, without excitons, local fields, phonons or spin–orbit coupling", "program": "dft", "known_error": "We have no test on magnets, and in our tests on 54 other crystals with direct gaps over 1.2 eV, it missed the refractive index measured below the gap by 3% on average."}, "notes": ["In a magnet one shift for all transitions is crude, and those within an ion's own shell, which colour many such crystals, are missing.", "The onsets share the error of HSE06's gap. In our tests on 44 magnetic insulators of 3d metals, HSE06 missed the measured gap, mostly an edge of absorption, by 0.7 eV on average, and was usually too wide.", "The remaining notes are on the crystal's structure and ground state.", "In our tests on oxides of divalent Mn or Ni, the gap in r²SCAN with a U was mostly too narrow, by up to 1.8 eV.", "r²SCAN+U can choose the wrong magnetic order, or give one to a crystal that really has none."], "values": {"refractive_index_at_long_wavelengths": 2.05, "electronic_permittivity": 4.18, "refractive_index_at_589_nm": 2.15, "refractive_index_at_589_nm_by_polarisation": {"nearly perpendicular to the ac plane": 2.12, "at 35° from c": 2.15, "at 27° from a": 2.16}, "birefringence_at_long_wavelengths": 0.026, "birefringence_at_589_nm": 0.038, "abbe_number": 11, "onset_of_direct_absorption_at_1_per_μm_eV": 2.97, "onset_above_band_gap_eV": 0.01, "onset_of_direct_absorption_at_10_per_μm_eV": 3.28, "direct_absorption_at_589_nm_per_μm": 0, "efficiency_of_an_ideal_solar_cell_0.5_μm_thick_by_direct_absorption_percent": 4.9}, "measured": ["Measured: refractive index 1.81 (at 589 nm, greatest principal value).", "Measured: refractive index 1.803 (at 589 nm, least principal value)."], "structure": {"cell": {"a": 9.624, "b": 9.55, "c": 5.363, "beta": 97.79}, "sites": [["Mn", "2a", 0, 0, 0], ["Mn", "4g", 0, 0.3486, 0], ["Mn", "4h", 0, 0.1833, 0.5], ["V", "4i", 0.3101, 0, 0.4492], ["O", "4i", 0.1272, 0, 0.3859], ["O", "4i", 0.3763, 0, 0.1656], ["O", "8j", 0.1074, 0.1754, 0.8646], ["O", "8j", 0.1332, 0.3545, 0.3761], ["H", "8j", 0.206, 0.1726, 0.8459]], "relaxed_in": "r²SCAN+U (U = 1.7 eV on Mn and 1 eV on V)", "starting_structure": "a calculated one from the Materials Project"}, "ground_state": {"method": "r²SCAN+U", "program": "dft", "energy_above_hull_meV_per_atom": 0, "magnetic_order": "antiferromagnetic"}, "notes_on_the_results": {"notes": ["Every transition is moved up by 1.02 eV, which makes the least direct gap 2.97 eV, as in HSE06. That is also its band gap, to within 0.02 eV.", "The transition across r²SCAN+U's least direct gap is weak: its Kane energy 2|p|²/m is 0.07 eV, as a mean over polarisations. No transition at that point up to 3.0 eV higher has a mean Kane energy of 1 eV.", "Some polarisation reaches 1 per μm at 2.97 eV, and at 3.20 eV all of them do, a spread of 0.23 eV. The first polarisation lies at 50° from c and the last at 34° from c, 74° apart.", "Up to 10 eV, the mean ε₂, smoothed by 0.1 eV, has 5 peaks, of which the lowest in energy and the most prominent are 2.9 at 4.0 eV, 4.0 at 5.3 eV, 3.1 at 6.5 eV and 4.0 at 9.8 eV.", "Sunlight (AM1.5G) offers 2.1 mA/cm² above the band gap of 2.96 eV, of which a film 500 nm thick on a mirror, with no reflection at its front, absorbs 2.0. With only the radiative loss of a perfect absorber with that gap, a film's efficiency would be 4.9%."]}, "run_times": {"this_property": ["HSE06 single point with band energies (46 atoms, 18 k-points, bands at 6 k-points, spin-polarised): 2.8 min on 32 vCPUs (Intel Xeon).", "r²SCAN+U single point with independent-particle optics (46 atoms, 80 k-points, 40-point k-mesh for the optics, 363 bands, k·p interpolation between the k-points, spin-polarised): 7.6 min on 16 vCPUs (Intel Xeon).", "r²SCAN+U single point with independent-particle optics (46 atoms, 80 k-points, 1 k-point for the optics, 131 empty bands, spin-polarised): 3.8 min on 16 vCPUs (Intel Xeon).", "Together these used 4.5 vCPU-hours."]}}